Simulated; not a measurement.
{"formula": "BiVO4", "space_group": "I4_1/a", "property": "doping limits", "method": {"name": "r²SCAN supercells of the charged native defects, at one k-point, corrected for their size, and set against HSE06's band edges", "program": "VASP 6.6.1, with our DFT code for the band edges and the permittivity, and pydefect 0.10.1 for the correction", "known_error": "Where two crystals' limits differed by 0.75 eV or more, the one with the lower value had reached the higher measured carrier density in 26 of 26 p-type pairs, mostly against three oxides, and 36 of 47 n-type ones, and in wide gaps the limits can be too hopeful by 0.7 eV or more."}, "notes": ["The limits are from vacancies of Bi, V and O; the vacancy of a whole VO₄ ion; interstitial Bi, V and O; the antisites O on V, O on Bi, V on O, V on Bi, Bi on O and Bi on V. Net charges are in brackets, with any spin. With its electrons paired, each is taken at its usual charges, or, if it has none, at growing charges of both signs, up to one that is too great for it, and beyond 4 only as far as its ions' full charges lead. Unpaired electrons are tried where one of those states has a level for them. A listed state needn't be the defect's stable one anywhere in the gap, and at a high charge may include carriers that the host traps beside it. No molecular ion was calculated as an interstitial. The supercell has 60 atoms, and its images lie 10.0 Å apart. There, at one mean-value k-point, away from Γ, VASP relaxed 99 defect structures with PBEsol, and then, with r²SCAN, each defect's best at each charge that it held. A relaxation stops, often at its first step in the second functional, once it is predicted to gain under 4 meV more in the first or 8 meV in the second, and that gain is counted. One that runs out of steps may have up to 50 meV left. The size correction (after Kumagai and Oba) uses a static permittivity of 67 to 90 by axis.", "A limit is the Fermi level at which the first of these native defects costs nothing, and says nothing of whether a dopant dissolves or is shallow.", "The remaining notes are on the crystal's structure and ground state.", "With spin–orbit coupling a gap in r²SCAN is usually too narrow, so it needn't be nearer the real one than the gap without."], "caution": "Some of these results are doubtful; see the notes after them.", "structure": {"origin_choice": 2, "cell": {"a": 5.121, "c": 11.621}, "sites": [["Bi", "4a", 0, 0.25, 0.125], ["V", "4b", 0, 0.25, 0.625], ["O", "16f", 0.1391, 0.0011, 0.7037]], "relaxed_in": "r²SCAN", "starting_structure": "a measured one from the Crystallography Open Database"}, "values": {"host_band_gap_eV": 3.29, "p_type_limit_above_valence_band_eV": 1.28, "n_type_limit_below_conduction_band_eV": 0.26, "growth_for_these_limits": "the best for each doping", "are_only_lower_bounds": true}, "ground_state": {"method": "r²SCAN", "program": "our DFT code", "energy_above_hull_meV_per_atom": 0, "magnetic_order": "none"}, "notes_on_the_results": {"notes": ["Aligned by the mean electrostatic potential, HSE06's valence-band top lies 0.46 eV below r²SCAN's, and its conduction-band bottom 0.42 eV above r²SCAN's, whose gap is 2.41 eV with the supercell's settings. These values leave out spin–orbit coupling, which narrows the ground state's gap by 0.14 eV. HSE06 can make a gap this wide too narrow, and both limits too hopeful. In our tests the limits were up to 0.7 eV too hopeful in main-group oxides and nitrides, and the gaps fell shortest in salts, while those of titanates and a tantalate were about right. The chemical potentials are bounded by the crystal's competing phases, calculated in our DFT code with r²SCAN at 0 K, and by O₂ at 1000 K and 1 bar, with free energies from CODATA and the NIST-JANAF tables. Any lower form of its own formula is ignored.", "p-type limit: 1.28 eV, counted from the valence-band top into the gap. With the Fermi level there, the VO₄ vacancy (3+) costs nothing. This is in the growth that favours p-type doping most, with chemical potentials, counted from the elements at 0 K, of −2.38 eV for Bi, −5.91 eV for V and −1.10 eV for O, in equilibrium with O₂ gas at 1000 K and 1 bar and solid V₂O₅ from our own calculations. The limit depends on how stable solid V₂O₅ really is, for which only a predicted structure was used.", "In that growth, with the Fermi level at the valence-band top, the formation energies, in the order in which the donors would pin it, are −3.85 eV for the VO₄ vacancy (3+), −2.49 eV for the O vacancy (2+), −6.93 eV for V on O (7+), −4.86 eV for interstitial V (5+), −5.20 eV for V on O (6+, spin 1/2), −3.45 eV for interstitial V (4+, spin 1/2), −3.67 eV for V on O (5+, spin 1), −3.63 eV for Bi on O (5+), −1.71 eV for V on O (4+, spin 3/2), −1.42 eV for Bi on O (4+, spin 1/2), −1.43 eV for interstitial Bi (5+), −0.41 eV for V on Bi (2+), −0.06 eV for interstitial Bi (3+), 0.01 eV for the O vacancy (+, spin 1/2), 0.44 eV for V on O (3+, spin 2), 0.86 eV for Bi on O (3+), 0.89 eV for V on Bi (+, spin 1/2), 2.07 eV for interstitial Bi (2+, spin 1/2), 3.17 eV for Bi on O (2+, spin 1/2), 3.81 eV for V on O (2+, spin 1/2), 5.93 eV for V on O (+, spin 1) and 6.11 eV for Bi on O (+). Around the VO₄ vacancy (3+), its 8 nearest Bi (at first 3.62 to 3.87 Å away) move about 0.1 Å outwards, and its 4 nearest V (at first 3.87 Å away) move about 0.05 Å inwards, counted from where the ion's middle was.", "n-type limit: 0.26 eV, counted from the conduction-band bottom into the gap. With the Fermi level there, the Bi vacancy (3−) costs nothing. By HSE06's edges that is too near the edge to tell whether n-type doping is hindered. This is in the growth that favours n-type doping most, with chemical potentials, counted from the elements at 0 K, of 0.00 eV for Bi, −3.20 eV for V and −2.37 eV for O, in equilibrium with elemental Bi and solid V₄O₇ from the Materials Project.", "In that growth, with the Fermi level at the conduction-band bottom, the formation energies, in the order in which the acceptors would pin it, are −0.78 eV for the Bi vacancy (3−), −1.22 eV for the V vacancy (6−, spin 1/2), −0.57 eV for the V vacancy (5−), 0.33 eV for Bi on V (2−), 0.52 eV for interstitial O (2−), 2.31 eV for O on V (6−, spin 1/2), 2.93 eV for O on V (5−), 2.62 eV for the V vacancy (4−, spin 1/2), 5.03 eV for O on Bi (5−), 4.18 eV for O on Bi (4−, spin 1/2), 3.14 eV for O on Bi (3−), 4.27 eV for O on V (4−, spin 1/2), 2.08 eV for Bi on V (−, spin 1/2), 6.37 eV for O on V (3−), 5.13 eV for O on Bi (2−, spin 1/2), 2.63 eV for interstitial O (−, spin 1/2), 8.00 eV for O on V (2−, spin 1/2), 5.13 eV for Bi on O (−), 5.89 eV for V on O (−), 7.55 eV for O on Bi (−) and 10.26 eV for O on V (−). Where a defect costs more at a greater charge, by these energies it never takes that charge with the Fermi level in the gap. Around the Bi vacancy (3−), its 8 nearest O (at first 2.43 to 2.47 Å away) move about 0.15 Å outwards.", "Interstitial Bi (4+), O on V (+), O on Bi (+), O on Bi (3+) and O on Bi (2+) are left out, since each doesn't hold that charge here, and takes electrons from the valence band or from distant atoms. O on V (7−), V on O (3−), V on O (2−) and Bi on O (3−) are left out, since each doesn't hold that charge here, and gives electrons to the conduction band or to distant atoms. Whether a defect holds a charge was tested only in PBEsol or r²SCAN, so a state that is left out might be held with the Fermi level between r²SCAN's band edge and HSE06's. The n-type limit lies beyond r²SCAN's own band edge, so such a state could pin the Fermi level sooner. A hole or an electron in a wide orbital that is made of a band's own states is taken to move with that band's edge from r²SCAN to HSE06. The formation energies above include that change, which is 0.42 eV for V on O (2+, spin 1/2), 0.46 eV for the V vacancy (4−, spin 1/2) and 0.84 eV for V on O (−).", "A self-trapped electron in the perfect crystal, which isn't counted here, costs nothing with the Fermi level 0.42 eV below the conduction-band bottom, so by this method it pins the Fermi level there first.", "The remaining notes are on the crystal's structure and ground state.", "The crystal's relaxation began in space group C2/c with 12 atoms in the primitive cell, and ended within 0.03 Å of the higher symmetry of space group I4_1/a.", "Without spin–orbit coupling, a wide gap in r²SCAN of an oxide of Bi is typically within about 10% of the measured edge of absorption."]}, "run_times": {"this_property": ["Our DFT code, r²SCAN single point (12 atoms, 75 k-points): 6 s on 4 vCPUs (AMD EPYC).", "Our DFT code, HSE06 single point with band energies (12 atoms, 75 k-points, bands at 5 k-points): 73 s on 16 vCPUs (AMD EPYC).", "Our DFT code, r²SCAN single point with band energies (12 atoms, 128 k-points, bands at 4 k-points): 7 s on 4 vCPUs (AMD EPYC).", "Our DFT code, r²SCAN DFPT Γ-point phonons, permittivity and Born charges with their ground state (12 atoms, 128 k-points, further k-points of its own for the field's response): 29 s on 16 vCPUs (AMD EPYC).", "Our DFT code, r²SCAN DFPT Γ-point phonons with their ground state (12 atoms, 432 k-points): 52 s on 16 vCPUs (Intel Xeon).", "pydefect, finite-size charge corrections, 150 runs: 2 to 4 s each on 4 vCPUs, summing to 5.2 min.", "Its runs, timed or not, include those on the perfect crystal, and any on an element, but not those behind its hull of competing phases."]}}